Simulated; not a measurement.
{"formula": "Sr2CrWO6", "space_group": "I4/mmm", "property": "magnetocrystalline anisotropy and orbital moments", "method": {"name": "r²SCAN with spin–orbit coupling, by second variation with a local stand-in for r²SCAN's exchange–correlation kernel in the spins' response", "program": "dft", "known_error": "On insulators with first-row d³ or high-spin d⁵ ions in our tests, it missed the measured anisotropy by up to 0.35 meV per magnetic atom."}, "notes": ["The finest k-mesh has 1,960 points, with 138 empty bands and a smearing of 0.1 eV.", "An element's sites are numbered as they come in the structure.", "The remaining notes are on the crystal's structure and ground state.", "The gap in r²SCAN+U may be too narrow, but a U on Mo or W can also open a gap in a crystal that is really a metal.", "The magnetic orders were compared without spin–orbit coupling, which is strong on W, and can change which is lowest.", "r²SCAN+U can choose the wrong magnetic order, or give one to a crystal that really has none."], "caution": "Some of these results are doubtful; see the notes after them.", "structure": {"cell": {"a": 5.614, "c": 7.72}, "sites": [["Sr", "4d", 0, 0.5, 0.25], ["Cr", "2a", 0, 0, 0], ["W", "2b", 0, 0, 0.5], ["O", "4e", 0, 0, 0.2539], ["O", "8h", 0.2483, 0.2483, 0]], "relaxed_in": "r²SCAN+U (U = 1 eV on Cr and 3 eV on W)", "starting_structure": "a calculated one from the Materials Project"}, "values": {"anisotropy_constant_MJ_per_m3": null}, "ground_state": {"method": "r²SCAN+U", "program": "dft", "energy_above_hull_meV_per_atom": 18, "magnetic_order": "antiferromagnetic"}, "notes_on_the_results": {"notes": ["None of the figures below is given as a value, since r²SCAN loses the gap that the crystal has in its ground state.", "Spin–orbit coupling is added to the collinear state by second variation. In r²SCAN the spin moments within atomic spheres are Cr ±2.21, W ±0.32 μB. This calculation leaves out the U, so its moments and gap differ from the ground state's. The magnetic atoms are taken to be those of Cr and W.", "The spins come out lying in the plane at right angles to c. Along c they cost 1.54 meV per magnetic atom more, so K = −4.06 MJ/m³, to within about 0.19 from the k-points and their smearing.", "Orbital moments within atomic spheres, in second variation, with the spins along c and then along a, and positive where parallel to the atom's spin: Cr −0.013 and −0.011; W −0.171 and −0.153; O1 0.005 and 0.000; O2 0.006 and −0.005 μB.", "In the calculated order, spins are parallel out to 3.86 Å, and opposed in all of the Cr–W pairs at 3.97 Å and in all of the Cr–Cr pairs at 5.54 Å. The real crystal's pattern can be another.", "The remaining notes are on the crystal's structure and ground state.", "The lowest calculated mixture of competing phases rests on the fitted energy of W, with which that metal's compounds are usually off by 0.1 eV for each of its atoms, and seldom by over 0.3. Alloys and other metal-rich compounds of W are left out in r²SCAN+U, and one of them might lower the mixture."]}, "run_times": {"this_property": ["r²SCAN single point with force-theorem magnetic anisotropy (20 atoms, 64 k-points, spin-polarised): 64 s on 4 vCPUs (AMD EPYC).", "r²SCAN single point with force-theorem magnetic anisotropy, 2 runs (20 atoms, 245 k-points, spin-polarised): 50 s and 2.6 min (1,960-point k-mesh for the non-self-consistent bands) on 16 vCPUs (AMD EPYC).", "pymatgen, Ewald sums of magnetic dipoles: 1 s on 4 vCPUs (Intel Xeon).", "Together these used 60 vCPU-minutes."]}}